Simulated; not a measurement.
{"formula": "CaBi2O4", "space_group": "C2/m", "property": "point defect", "of": {"defect": "La on Ca's site"}, "method": {"name": "r²SCAN supercell at one k-point, searched from several starting structures in PBEsol, corrected for its size, and set against HSE06's band edges", "program": "VASP 6.6.1, with our DFT code for the band edges and the permittivity, and pydefect 0.10.1 for the correction"}, "notes": ["Charges from +1 to −1 were calculated, in a supercell of 56 atoms whose images lie 9.7 Å apart. There, at one mean-value k-point, away from Γ, VASP relaxed eleven defect structures with PBEsol, and then, with r²SCAN, the best at each charge that the defect held. A relaxation stops, often at its first step in the second functional, once it is predicted to gain under 4 meV more in the first or 8 meV in the second, and that gain is counted. One that runs out of steps may have up to 50 meV left. The size correction (after Kumagai and Oba) uses a static permittivity of 7 to 43 by axis.", "Only the nearest neighbours are listed, so longer bonds may be left out. In such a compound of Bi, HSE06's gap may be too wide as well as too narrow, and the levels' depths err with it. The edges' error also passes into the formation energies of charged states, and of those with a shallow or localised carrier."], "structure": {"cell": {"a": 11.241, "b": 3.519, "c": 6.653, "beta": 112.82}, "sites": [["Ca", "2a", 0, 0, 0], ["Bi", "4i", 0.2131, 0, 0.7294], ["O", "4i", 0.1831, 0, 0.3236], ["O", "4i", 0.368, 0, 0.0434]], "relaxed_in": "r²SCAN", "starting_structure": "a calculated one from the Alexandria database"}, "values": {"host_band_gap_eV": 2.91, "stable_charges": [1, 0], "transition_levels": [{"charges": "+1/0", "above_valence_band_eV": 2.9, "below_conduction_band_eV": 0.02, "kind": "shallow donor"}], "formation_energy_with_fermi_level_at_valence_band_top_eV": {"+1": -1.35, "0": 1.54, "-1": 5.02}, "formation_energy_with_fermi_level_in_mid_gap_eV": 0.1, "growth_for_these_energies": {"favours_the_defect": "most", "chemical_potentials_from_elements_at_0_K_eV": {"La": -6.45, "Ca": -4.48}, "in_equilibrium_with": ["the phases into which the crystal would decompose, in its place", "elemental Bi", "solid Bi₂O₃ from the Materials Project", "solid Ca₄Bi₆O₁₃ from the Materials Project", "solid La₃Bi₅O₁₂ (structure by analogy)"]}}, "ground_state": {"method": "r²SCAN", "program": "our DFT code", "energy_above_hull_meV_per_atom": 27, "magnetic_order": "none"}, "notes_on_the_results": {"notes": ["Aligned by the mean electrostatic potential, HSE06's valence-band top lies 0.47 eV below r²SCAN's, and its conduction-band bottom 0.25 eV above r²SCAN's, whose gap is 2.19 eV with the supercell's settings. These values leave out spin–orbit coupling, which narrows the ground state's gap by 0.07 eV. Unless it is said below, a deep level stays put while those edges move, so its depth changes by that edge's shift.", "The level (+1/0) is shallow: no deeper state of its electron was found by a search that began in PBEsol, and a hydrogen-like model with a calculated band mass of 0.5 free-electron masses binds it by roughly 0.016 eV. No negative state was found to be stable in the gap (though the crossing (+1/−1) lies only 0.27 eV inside the conduction band).", "At a charge of +1, it has 6 O at 2.39 to 2.43 Å, where Ca had 6 O at 2.33 to 2.39 Å.", "At a charge of −1 it or the atoms near it can rearrange, but the best such structure that was found misses being stable by 0.56 eV where it comes nearest: it has 6 O at 2.34 to 2.57 Å, where Ca had 6 O at 2.33 to 2.39 Å.", "These energies put the crystal 14 meV per atom above its competing phases of other formulas, which is within the functional's error, so it is taken as level with them, which narrows the chemical potentials' range or fixes them.", "Where La has a partly filled d or f shell, its levels are less sure, since r²SCAN misplaces such a shell. At a charge of −1 the extra electrons spread widely from each of the search's usual starting structures that settled in PBEsol, whose conduction band lies too low. So four distorted starting structures were relaxed again at a k-point where that band lies 0.56 eV higher. The lowest structure that kept those electrons localised was relaxed in r²SCAN at the usual k-point, and kept them there too.", "O₂ is taken as no richer than at 1000 K and 1 bar, and all else is at 0 K. With the Fermi level less than 1.35 eV above the valence-band top its energy is below zero, so it would form until it had pushed the Fermi level back.", "The remaining notes are on the crystal's structure and ground state.", "The crystal lies 27 meV per atom above another structure of this formula, one from the Materials Project in space group C2/c.", "Without spin–orbit coupling, a wide gap in r²SCAN of an oxide of Bi is typically within about 10% of the measured edge of absorption."], "on_the_method": {"known_error": "Twenty donors' levels were 0.15 eV from measured ones on average, but the seven deeper than 0.1 eV were 0.4 off and the worst 1.4; formation energies were 0.5 eV off for Schottky and Frenkel pairs, nearly all in halides, and a like calculation of neutral oxygen vacancies was 0.8 eV off."}}, "run_times": {"this_property": ["Our DFT code, r²SCAN single point (7 atoms, 80 k-points): 6 s on 4 vCPUs (AMD EPYC).", "Our DFT code, HSE06 single point with band energies (7 atoms, 80 k-points, bands at 2 k-points): 36 s on 16 vCPUs (AMD EPYC).", "Our DFT code, r²SCAN single point with band energies (7 atoms, 225 k-points, bands at 4 k-points): 9 s on 4 vCPUs (AMD EPYC).", "Our DFT code, r²SCAN DFPT Γ-point phonons, permittivity and Born charges with their ground state (7 atoms, 120 k-points, further k-points of its own for the field's response): 20 s on 16 vCPUs (AMD EPYC).", "pydefect, finite-size charge corrections, 11 runs: 2 to 3 s each on 4 vCPUs (AMD EPYC), summing to 23 s.", "Its runs, timed or not, include those on the perfect crystal, and any on an element, but not those behind its hull of competing phases."]}}